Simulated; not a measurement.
{"formula": "Sc2Si2O7", "space_group": "Fd-3m", "property": "core-level binding energy in X-ray photoemission", "of": {"line": "Sc 2p3/2"}, "method": {"name": "HSE06 without the valence electrons' spin–orbit coupling, with a core electron taken out of one atom in a supercell of 88 atoms, and the valence electrons relaxed (ΔSCF)", "program": "dft", "known_error": "In our tests without moments, this calculation in HSE06 missed 25 measured lines of B to Ti by 0.45 eV on average, mostly on the low side."}, "notes": ["The hole leaves the supercell charged. The DFT code adds 0.54 eV for its periodic images, with the electrons' permittivity of 4.1 that it gives in r²SCAN.", "Counted from the valence band's top, an energy tells as much of that top as of the atom's charge, and a spectrum that is counted from the Fermi level would lie higher.", "The energies are the calculation's own, with no measured line to set their scale. In the supercell, the DFT code's search for a lower state of the electrons was off. Satellites, vibrations and surfaces are left out.", "The remaining notes are on the crystal's structure and ground state.", "The measured crystal that matches it was made under high pressure, and may be only metastable at normal pressure.", "A real form can lie above another if it is made at high pressure or temperature. DFT can also misrank two forms, as r²SCAN puts rutile above anatase, and hcp Co above bcc.", "The gap in r²SCAN is typically 20 to 30% too narrow, by our tests."], "caution": "The crystal's structure or ground state is in some doubt; see the notes after the results.", "structure": {"origin_choice": 2, "cell": {"a": 9.286}, "sites": [["Sc", "16c", 0, 0, 0], ["Si", "16d", 0.5, 0.5, 0.5], ["O", "8a", 0.125, 0.125, 0.125], ["O", "48f", 0.4261, 0.125, 0.125]], "relaxed_in": "r²SCAN", "starting_structure": "a measured one from the Crystallography Open Database"}, "values": {"binding_energy_from_the_valence_band_top_eV": 398.73, "counted_from": "the valence band's top"}, "ground_state": {"method": "r²SCAN", "program": "dft", "energy_above_hull_meV_per_atom": 68, "magnetic_order": "none"}, "notes_on_the_results": {"notes": ["The same calculation in plain r²SCAN gives 401.66 eV. Part of that difference is the core's own, and alike in all of the element's crystals.", "The energies include +0.05 eV, by which a finer search of the k-points moves their zero in the ground state's own functional.", "The remaining notes are on the crystal's structure and ground state.", "The crystal lies 68 meV per atom above another structure of this formula, a measured one (COD 1528085) in space group C2/m."]}, "run_times": {"this_property": ["HSE06 single point (22 atoms, 16 k-points): 14 s on 16 vCPUs (AMD EPYC).", "r²SCAN DFPT permittivity and Born charges with their ground state (22 atoms, 4×4×4 k-mesh, further k-points of its own for the field's response): 10 s on 16 vCPUs (AMD EPYC).", "pydefect, image-charge correction: 2 s on 4 vCPUs (Intel Xeon).", "HSE06 ΔSCF core-level binding energy from a ground state and a spin-polarised core-hole run (88 atoms, 4 k-points): 7.0 min on 16 vCPUs (AMD EPYC).", "r²SCAN single point (22 atoms, 16 k-points): 5 s on 4 vCPUs (AMD EPYC).", "r²SCAN ΔSCF core-level binding energy from a ground state and a spin-polarised core-hole run (88 atoms, 4 k-points): 36 s on 16 vCPUs (AMD EPYC).", "Together these used 2.1 vCPU-hours."]}}